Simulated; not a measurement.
{"material": "amorphous In₂O₃", "defect": "In vacancy", "method": "These results are calculated by density functional theory, in the hybrid HSE06 unless a key names another functional. The film is modelled by 6 periodic cells, with no surface, which were chosen from 8 for a low energy and a wide gap. First the learned potential PET-MAD-S 1.6 quenched them from the melt at about 60 K/ps, with springs to keep hot anions from pairing. r²SCAN then aged each by keeping whichever of over 100 local disturbances lowered it, and r²SCAN+rVV10 relaxed it to zero stress. Plain r²SCAN then relaxed its atoms once more. Each site is a random In atom of a cell. The film only relaxes about the defect, and isn't melted or annealed with it. The search can move the defect by a bond or more, and to another place at each charge. Our plane-wave PAW DFT code relaxed each charge at fixed volume and spin, first in r²SCAN (500 eV) from distorted starts and from the neighbouring charges' structures, and then in HSE06 (450 eV) from the best of those, at the k-point (¼, ¼, ¼), with Γ too for the band edges. Spin–orbit coupling and zero-point motion are left out. Charged cells have Kumagai and Oba's correction, and vertical levels that of Gake et al., both in our own code, with the film's dielectric constants from perturbation theory in r²SCAN, at Γ in one to three of its cells.", "known_error": "In our tests, mostly on vacancies, H and main-group guests in oxides and nitrides, a site's thermodynamic level in HSE06 moved by 0.05 eV in VASP at the same structures (root mean square), by 0.2 in a cell four times as large, and by 0.2 with 60% more starts, which moved a mean of six sites by 0.1. Most hardly moved, and a few by 1 eV or more. Those starts moved HSE06's vertical levels by 0.4 eV, and formation energies in both HSE06 and r²SCAN by 0.2, apart from two sites in Si₃N₄. Where we compared them, HSE06's gaps of such cells lay from about 1.5 eV under measured ones (SiO₂ and AlN) to about 1 over (Nb₂O₅), so whether a level near an edge is in a real film's gap isn't settled.", "check_against_measurements": "In HSE06, eleven vertical levels in amorphous oxides were 0.9 eV from measured absorption, photoemission and detrapping energies (root mean square), which misses our bar of 0.6, though an absorption also has the attraction that these leave out. The error in a change was 1.2 eV, against 2.1 for predicting none. HSE06's thermodynamic levels in two silicate glasses failed against redox potentials in melts: under 80% of pairs were in order, and changes were worse than predicting none. A melt compensates each charge and these cells don't, and the errors follow the defect's charge, by about 1 eV for each unit.", "definitions": "A level is the Fermi level at which two relaxed charges are equal in energy, whatever barrier lies between them. A vertical level keeps the atoms of its first charge, and has no attraction between electron and hole. Each method's edges are its own highest filled and lowest empty levels of the same cell with nothing added. They can be tail states, and they and the film's own traps can lie on the miscoordinated atoms that a fast quench leaves. U is the level at which a charge gains an electron less that at which it loses one. It is given only at sites where every carrier is on or beside the defect, so its mean needn't be the difference of the mean levels. A carrier counts as spread if under about half of it lies in a sphere of 15 atoms' volume. So small a cell can't hold a shallow, hydrogen-like state. A state with no unpaired electron is spin-restricted. Each method has its own state of each charge, which is the lowest that it found, except that one with a spread carrier has to be 0.7 eV lower to count, and one with a carrier trapped elsewhere 0.5 eV. Charges that weren't tried can be lower, as the film itself can trap further carriers. A bond is any contact within 0.45 Å of the covalent radii's sum that no third atom bridges at over 80°. Formation energies have the Fermi level at the method's own valence edge, and exchange atoms with tetragonal In. They leave out what the glass itself gained, where undoing the defect shows a gain. An atom's spin or share is that in its Voronoi cell.", "charges_tried": ["−1", "−2", "−3"], "site": "5 of 6", "place_angstrom": [3.27, 1.39, 3.31], "bonds_of_the_In_that_was_there_in_r2scan": "O at 2.09, O at 2.11, O at 2.12, O at 2.19, O at 2.19 Å", "the_host_cells_atoms_by_number_of_bonds_in_r2scan": {"In": {"4": 1, "5": 16, "6": 25}, "O": {"3": 18, "4": 45}}, "structure_before_relaxing_made_from_the_r2scan_host": {"lattice_angstrom": [[11.082, 0.088, -0.515], [0.084, 11.219, 0.023], [-0.516, 0.017, 11.372]], "positions_angstrom": {"In1": [3.21, 7.1, 1.6], "In2": [7.76, 7.06, 2.15], "In3": [7.23, 2.77, 7.62], "In4": [1.59, 1.68, 11.07], "In5": [4.67, 5.06, 7.81], "In6": [4.17, 2.0, 8.85], "In7": [0.44, 5.51, 0.31], "In8": [4.69, 6.57, 4.82], "In9": [-0.03, 9.4, 11.03], "In10": [6.62, 4.74, 10.38], "In11": [10.27, 2.87, 4.94], "In12": [2.03, 4.19, 6.14], "In13": [7.79, 0.8, 4.27], "In14": [5.88, 9.59, 2.87], "In15": [7.46, 8.31, 5.59], "In16": [10.37, 0.81, 7.76], "In17": [8.93, 3.39, 1.87], "In18": [9.41, 5.43, 7.63], "In19": [0.04, 0.72, 2.55], "In20": [10.26, 8.63, 7.57], "In21": [7.61, 4.67, 4.9], "In22": [3.17, 10.27, 1.17], "In23": [5.38, -0.2, 6.3], "In24": [1.41, 6.4, 8.99], "In25": [2.42, 9.97, 8.76], "In26": [5.77, 4.24, 2.2], "In27": [1.27, 4.18, 2.99], "In28": [5.88, 1.47, 0.74], "In29": [9.35, 2.78, 10.25], "In30": [10.54, 6.9, 4.77], "In31": [8.58, 10.85, 1.21], "In32": [5.67, 8.15, 8.27], "In33": [0.11, 8.11, 2.44], "In34": [7.49, 10.87, 8.99], "In35": [2.67, 9.39, 4.57], "In36": [10.71, 10.42, 4.84], "In37": [5.89, 9.52, -0.27], "In38": [2.15, 0.8, 6.39], "In39": [2.9, 4.56, 11.06], "In40": [8.24, 7.45, 10.25], "In41": [4.92, 3.01, 5.35], "O42": [6.7, 10.21, 4.72], "O43": [1.82, 8.74, 1.4], "O44": [0.97, 8.45, 9.26], "O45": [10.6, 10.17, 0.95], "O46": [9.93, 4.34, 0.31], "O47": [9.5, 8.92, 5.66], "O48": [8.37, 2.82, 3.85], "O49": [9.68, 10.19, 8.94], "O50": [6.86, 9.66, 7.29], "O51": [3.96, 1.11, 5.29], "O52": [8.23, 4.2, 9.09], "O53": [4.55, 5.49, 1.16], "O54": [7.71, 6.32, 0.2], "O55": [0.66, 10.52, 7.33], "O56": [10.6, 7.63, -0.2], "O57": [1.55, 10.74, 10.7], "O58": [6.84, 0.37, 2.34], "O59": [4.86, 2.38, 2.39], "O60": [2.57, 0.8, 8.45], "O61": [7.72, 5.04, 2.74], "O62": [6.73, 0.17, 10.93], "O63": [2.75, 3.33, 4.2], "O64": [5.63, 3.45, 9.09], "O65": [1.21, 6.13, 2.27], "O66": [6.93, 8.95, 9.85], "O67": [3.42, 7.65, 3.67], "O68": [1.97, 0.9, 1.71], "O69": [6.42, 7.64, 3.71], "O70": [8.74, 7.32, 8.28], "O71": [9.57, 11.17, 3.2], "O72": [7.42, 9.04, 1.39], "O73": [0.33, 4.84, 4.98], "O74": [9.01, 3.77, 6.41], "O75": [10.92, 2.77, 2.84], "O76": [11.05, 2.01, 9.34], "O77": [1.33, 0.1, 4.44], "O78": [5.76, 7.34, 6.39], "O79": [4.69, 11.21, 0.14], "O80": [4.67, 8.66, 1.22], "O81": [0.08, 6.66, 7.31], "O82": [2.88, 4.98, 8.99], "O83": [5.43, 4.7, 4.19], "O84": [6.99, 3.3, 0.66], "O85": [9.53, 1.6, 0.71], "O86": [5.79, 12.0, 8.19], "O87": [5.74, 6.25, 9.14], "O88": [3.49, 2.55, 10.79], "O89": [9.59, 0.9, 5.74], "O90": [1.75, 3.68, 0.8], "O91": [9.65, 7.33, 2.91], "O92": [4.15, 9.03, 9.37], "O93": [0.89, 2.47, 6.62], "O94": [6.27, 4.3, 6.54], "O95": [0.7, 8.58, 4.52], "O96": [3.92, 10.51, 3.19], "O97": [3.43, 9.99, 6.46], "O98": [1.84, 6.4, 11.13], "O99": [6.57, 1.68, 5.75], "O100": [8.49, 1.46, 8.64], "O101": [3.35, 5.79, 6.27], "O102": [3.7, 3.16, 7.07], "O103": [-0.19, 5.17, 9.62], "O104": [8.58, 6.38, 5.56]}}, "gap_in_hse06_ev": 2.21, "gap_in_r2scan_ev": 1.24, "levels": [{"charges": "−1/−2", "above_valence_edge_in_hse06_ev": 2.07, "below_conduction_edge_in_hse06_ev": 0.14, "above_valence_edge_in_r2scan_ev": 1.15}, {"charges": "−2/−3", "above_valence_edge_in_hse06_ev": 1.48, "below_conduction_edge_in_hse06_ev": 0.73, "above_valence_edge_in_r2scan_ev": 0.99}, {"charges": "−1/−3", "above_valence_edge_in_hse06_ev": 1.77, "below_conduction_edge_in_hse06_ev": 0.44, "above_valence_edge_in_r2scan_ev": 1.07}], "vertical_levels": [{"from_charge": "−2", "to_charge": "−3", "above_valence_edge_in_hse06_ev": 2.73, "below_conduction_edge_in_hse06_ev": -0.52, "notes_on_hse06": ["Here it lies within the conduction band."]}, {"from_charge": "−3", "to_charge": "−2", "above_valence_edge_in_hse06_ev": 0.51, "below_conduction_edge_in_hse06_ev": 1.7}], "u_by_charge_in_hse06_ev": {"−2": -0.59}, "states_in_hse06": [{"charge": "−1", "unpaired_electrons": 0, "carriers": "on or beside the defect", "lowest_of_the_charges_tried_at_fermi_levels": "below 1.77 eV", "formation_energy_in_r2scan_ev": 6.82, "correction_included_in_hse06_ev": 0.3, "new_bonds_between_anions": ["O51–O96 at 1.45 Å"], "other_minima": [{"uncorrected_energy_over_this_in_hse06_ev": 1.02, "unpaired_electrons": 2, "carriers": "some trapped elsewhere in the film"}], "unpaired_electrons_tried_in_either_method": [0, 2], "starts": {"HSE06": 3, "r²SCAN": 26}, "largest_force_ev_per_angstrom": 0.012, "relaxed_positions_of_atoms_that_moved_over_0.15_angstrom": {"In3": [7.11, 2.7, 7.55], "In6": [4.09, 1.99, 8.71], "In16": [10.51, 1.24, 7.52], "In22": [3.14, 10.49, 1.41], "In25": [2.27, 10.03, 8.83], "In26": [5.87, 4.42, 2.08], "In27": [1.43, 3.99, 2.77], "In35": [2.59, 9.27, 4.74], "In37": [5.78, 9.63, -0.23], "In38": [2.29, 0.85, 6.22], "In39": [2.96, 4.57, 10.92], "In40": [8.35, 7.76, 10.24], "In41": [4.66, 2.65, 4.48], "O43": [1.89, 8.8, 1.55], "O49": [9.38, 9.73, 9.38], "O51": [4.1, 0.45, 4.51], "O52": [8.15, 4.07, 9.08], "O54": [7.86, 6.39, 0.08], "O55": [0.35, 10.47, 7.55], "O59": [5.05, 2.58, 2.4], "O64": [5.47, 3.51, 8.98], "O66": [6.73, 8.96, 9.9], "O73": [0.29, 4.79, 5.14], "O77": [1.23, -0.08, 4.61], "O79": [4.66, 11.31, 0.31], "O80": [4.63, 8.85, 1.4], "O82": [2.79, 4.88, 8.79], "O84": [7.02, 3.38, 0.52], "O87": [5.53, 6.28, 9.17], "O92": [4.06, 9.15, 9.4], "O95": [0.67, 8.48, 4.62], "O96": [4.04, 10.57, 3.61], "O99": [6.35, 1.7, 5.53], "O100": [8.53, 1.37, 8.5], "O101": [3.39, 5.65, 6.21], "O102": [3.66, 2.5, 6.51]}}, {"charge": "−2", "unpaired_electrons": 1, "carriers": "on or beside the defect", "formation_energy_in_r2scan_ev": 7.97, "correction_included_in_hse06_ev": 0.76, "atoms_with_most_spin": [{"atom": "O96", "spin": 0.61, "from_where_the_vacancy_was_made_angstrom": 2.4, "bonds": "In at 2.17, In at 2.19, In at 2.22 Å"}, {"atom": "O51", "spin": 0.32, "from_where_the_vacancy_was_made_angstrom": 2.0, "bonds": "In at 2.10, In at 2.11, In at 2.14 Å"}], "other_minima": [{"uncorrected_energy_over_this_in_hse06_ev": 0.18, "unpaired_electrons": 1}], "unpaired_electrons_tried_in_either_method": [1], "starts": {"HSE06": 3, "r²SCAN": 14}, "largest_force_ev_per_angstrom": 0.038, "relaxed_positions_of_atoms_that_moved_over_0.15_angstrom": {"In6": [4.1, 2.04, 8.71], "In10": [6.61, 4.87, 10.28], "In11": [10.33, 3.0, 4.86], "In16": [10.5, 1.28, 7.51], "In22": [3.14, 10.44, 1.46], "In23": [5.59, -0.07, 6.25], "In26": [5.84, 4.4, 2.15], "In27": [1.47, 3.98, 2.78], "In35": [2.56, 9.19, 4.72], "In37": [5.76, 9.63, -0.24], "In38": [2.25, 0.74, 6.2], "In40": [8.35, 7.78, 10.24], "In41": [4.65, 2.68, 4.61], "O42": [6.86, 10.24, 4.73], "O49": [9.38, 9.73, 9.39], "O51": [4.03, 0.68, 5.07], "O54": [7.84, 6.42, 0.07], "O55": [0.27, 10.5, 7.57], "O59": [5.05, 2.55, 2.51], "O60": [2.56, 0.79, 8.29], "O66": [6.73, 8.97, 9.88], "O73": [0.3, 4.81, 5.17], "O77": [1.17, -0.09, 4.54], "O78": [5.65, 7.51, 6.35], "O79": [4.67, 11.29, 0.39], "O80": [4.64, 8.76, 1.34], "O82": [2.76, 4.87, 8.83], "O86": [5.89, 12.16, 8.13], "O87": [5.49, 6.26, 9.13], "O89": [9.57, 1.02, 5.6], "O92": [4.07, 9.16, 9.39], "O94": [6.49, 4.5, 6.71], "O95": [0.61, 8.46, 4.57], "O96": [3.98, 10.29, 3.51], "O97": [3.02, 9.85, 6.61], "O99": [6.49, 1.82, 5.56], "O102": [3.8, 2.98, 6.75]}}, {"charge": "−3", "unpaired_electrons": 0, "lowest_of_the_charges_tried_at_fermi_levels": "above 1.77 eV", "formation_energy_in_r2scan_ev": 8.96, "correction_included_in_hse06_ev": 1.52, "unpaired_electrons_tried_in_either_method": [0], "starts": {"HSE06": 2, "r²SCAN": 8}, "largest_force_ev_per_angstrom": 0.008, "relaxed_positions_of_atoms_that_moved_over_0.15_angstrom": {"In6": [4.11, 2.07, 8.69], "In10": [6.62, 4.88, 10.31], "In11": [10.36, 3.01, 4.85], "In16": [10.51, 1.31, 7.5], "In22": [3.15, 10.4, 1.49], "In23": [5.64, -0.02, 6.27], "In25": [2.28, 9.98, 8.7], "In26": [5.84, 4.38, 2.18], "In27": [1.49, 3.99, 2.78], "In35": [2.61, 9.2, 4.62], "In37": [5.75, 9.62, -0.27], "In38": [2.2, 0.69, 6.22], "In40": [8.35, 7.78, 10.24], "In41": [4.65, 2.68, 4.67], "O42": [6.86, 10.25, 4.72], "O49": [9.39, 9.74, 9.39], "O51": [4.04, 0.83, 5.36], "O54": [7.84, 6.43, 0.08], "O55": [0.27, 10.52, 7.57], "O59": [5.03, 2.55, 2.54], "O63": [2.75, 3.52, 4.27], "O66": [6.75, 8.98, 9.88], "O67": [3.33, 7.43, 3.66], "O73": [0.31, 4.83, 5.18], "O77": [1.16, -0.06, 4.5], "O78": [5.66, 7.55, 6.33], "O79": [4.67, 11.27, 0.4], "O82": [2.75, 4.9, 8.85], "O86": [5.93, 12.21, 8.16], "O87": [5.52, 6.3, 9.14], "O89": [9.59, 1.03, 5.59], "O92": [4.1, 9.19, 9.33], "O94": [6.55, 4.56, 6.75], "O96": [3.96, 10.2, 3.39], "O97": [2.9, 9.8, 6.58], "O99": [6.56, 1.87, 5.58], "O102": [3.84, 3.16, 6.84]}}]}